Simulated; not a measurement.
{"material": "amorphous SiO₂/largely crystalline HfO₂ with an oxide layer of 75% Mg and 25% B", "family": "dipole layers between amorphous silica and largely crystalline hafnia", "design": {"dopant": "Mg", "codopant": "B", "share": 25}, "added_cations_1e14_per_cm2": {"B": 1.81, "Mg": 5.44}, "method": "Learned potentials made this structure. NEP89 quenched the two films, and PET-MAD relaxed them, and then, with every mass set to 25 u, melted the middle of the stack at 5000 K, held it at 3200 K for 4.5 ps, cooled it to 1400 K in 9 ps and then to 100 K, and relaxed it. r²SCAN at 500 eV (PAW, Γ point, dipole correction) then relaxed it for up to 12 steps, towards 0.12 eV/Å. Atoms tagged 0 stayed where the potentials put them, and those tagged 2 moved as one body. The undoped stacks' and crystalline oxides' values were calculated beforehand in the DFT code, with the same PAW files. A threshold shift is the vacuum step of a blank, which is the same stack with a layer of HfO₂, less this stack's.", "check_against_measurements": "This method missed its check: for six elements, differences between mean shifts were 0.32 V off, where 0.25 was allowed and predicting no change gives 0.44. That supports a large change's direction, and not its size. The other quantities are unchecked.", "limits": "There is no silicon channel, gate metal or fixed charge, and the layer was put at the interface by hand. The potentials have no explicit long-range electrostatics. PET-MAD's energies favour large dipoles more than r²SCAN's do, so it probably exaggerates differences between layers. The slab's free faces can set its gap. The melt's height is fixed by an assumed volume for each oxide, which the added thickness mostly repeats.", "note": "This is one small glass. Its step scatters from glass to glass by 0.6 to 1.2 V, depending on the layer, so only the mean of many is a prediction. A state's shares are as the DFT code divides it among the atoms, and another division would give other shares.", "zero_of_the_shifts": "The blank only adds HfO₂ to HfO₂, which should shift nothing, yet its vacuum step lies 0.26 ± 0.05 V from that of the stack with no layer, for an unknown cause. So the zero of these shifts is unsure by about that much, and those from the blank were mostly more negative than the measured ones. This layer's mean shift is negative from the blank and positive from the stack with no layer, so the calculation doesn't show which way it moves a threshold.", "threshold_shift_of_all_cells_V": {"mean": -0.248, "standard_error": 0.075, "cells": 127, "mean_from_the_stack_with_no_layer": 0.017}, "r2SCAN": {"vacuum_step_hafnia_less_silica_eV": 0.264, "slab_gap_eV": 3.64, "highest_filled_state_shares": {"O": 0.95, "Si": 0.01, "Hf": 0.04, "Mg": 0.01, "B": 0.0}, "lowest_empty_state_shares": {"O": 0.64, "Si": 0.33, "Hf": 0.0, "Mg": 0.03, "B": 0.0}, "threshold_shift_V": -1.784, "largest_force_left_eV_per_angstrom": 0.196, "dopants": {"B": {"effective_coordination_number": 2.93, "oxygen_bond_angstrom": 1.366, "share_of_its_oxygens_on_Si": 0.17, "share_of_its_oxygens_on_Hf": 0.67}, "Mg": {"effective_coordination_number": 4.2, "oxygen_bond_angstrom": 2.002, "share_of_its_oxygens_on_Si": 0.48, "share_of_its_oxygens_on_Hf": 0.61}}, "Si_O_Si_bridges": 39, "oxygens_on_one_Si": 17, "O_O_bonds": 0}, "structure_from_the_learned_potentials": {"cell_angstrom": [10.5, 10.5, 28.0], "elements": "O Si O Si O O O Si O O Si Si O O Si Si O Si O Si O O O O O O Si O O Si Si O Si O O O O O O O O O Si O Si Si Si Si O O O O O O O O Si Si O O O O Si Si O O Si O O O O Si O O Hf O Hf O O O O O O O Hf Hf O Hf O O O O O O O O O O O Hf O Hf O O O Hf Hf O Hf O Hf O O O O Hf O O O O O Hf Hf Hf O Hf O Hf O O O O O Hf Hf O Hf Hf Hf O Hf O Hf O O Mg O B O O O O O Mg B O Mg O Mg Mg Mg", "tags": "10011010111001110001011000111001110010000001100101111000100010110011111012112111111111122212211122222221211122212221212122211111222121122221112211111111111111111", "positions_angstrom": [[4.61, 2.633, 12.01], [8.084, 5.656, 6.545], [2.458, 1.23, 7.741], [1.889, 0.621, 11.677], [3.993, 6.16, 9.901], [4.621, 7.228, 5.45], [2.746, 2.84, 9.8], [8.967, 0.831, 7.129], [3.843, 6.638, 12.46], [5.936, 8.233, 10.539], [4.088, 2.047, 10.576], [7.81, 8.662, 6.746], [7.625, 8.585, 8.38], [8.199, 5.869, 10.668], [2.938, 6.138, 11.228], [6.248, 8.844, 9.18], [8.011, 5.58, 8.173], [2.859, 3.557, 5.712], [8.404, 7.239, 6.218], [5.243, 9.666, 14.25], [5.014, 1.647, 7.188], [6.795, 2.812, 13.551], [0.845, 0.719, 10.447], [6.356, 9.006, 6.114], [0.539, 3.223, 7.91], [4.599, 8.04, 7.913], [8.092, 3.5, 14.221], [9.942, 4.183, 10.011], [5.468, 10.055, 15.757], [5.016, 5.669, 5.864], [3.93, 6.607, 8.34], [5.654, 0.44, 13.277], [1.214, 7.394, 9.167], [2.206, 4.798, 11.664], [9.648, 1.973, 6.181], [4.716, 5.544, 7.442], [1.562, 9.788, 12.599], [10.43, 6.488, 8.897], [6.643, 5.344, 5.78], [5.637, 10.237, 8.703], [2.336, 6.854, 8.097], [2.965, 3.714, 7.324], [6.07, 1.26, 8.335], [6.835, 5.976, 12.943], [2.128, 9.074, 14.085], [10.417, 3.417, 6.391], [4.815, 8.59, 6.384], [10.149, 1.915, 15.916], [9.85, 0.458, 8.424], [9.524, 9.347, 10.661], [10.054, 0.619, 16.866], [3.392, 0.623, 11.001], [1.749, 7.224, 10.724], [3.967, 4.629, 5.117], [7.546, 1.38, 7.688], [0.984, 8.976, 8.989], [5.407, 2.045, 13.363], [3.644, 0.997, 6.599], [3.87, 9.921, 6.169], [9.304, 4.615, 6.16], [7.718, 4.492, 15.474], [1.226, 3.705, 5.408], [9.193, 5.459, 9.417], [8.263, 5.683, 12.274], [8.76, 9.914, 6.342], [3.258, 1.998, 5.352], [10.458, 10.083, 9.632], [4.398, 2.443, 14.584], [5.447, 2.045, 9.65], [8.839, 4.309, 12.989], [1.689, 2.067, 12.44], [2.073, 2.758, 8.276], [8.621, 5.684, 18.498], [3.205, 9.332, 21.061], [8.007, 4.055, 17.57], [10.074, 3.08, 17.135], [1.453, 8.218, 21.347], [1.508, 8.083, 19.205], [6.555, 2.516, 17.126], [3.303, 0.051, 17.258], [6.966, 9.84, 17.957], [0.387, 5.711, 16.803], [8.637, 0.181, 19.187], [2.212, 4.561, 14.962], [3.251, 1.448, 18.689], [3.126, 6.82, 18.782], [4.931, 0.179, 19.009], [10.204, 0.305, 22.449], [8.452, 4.402, 22.876], [4.951, 4.402, 22.883], [3.171, 2.803, 17.08], [8.455, 1.596, 22.824], [1.455, 9.656, 22.873], [4.926, 7.796, 19.174], [5.989, 8.23, 13.919], [3.486, 5.213, 17.619], [10.202, 9.332, 21.06], [8.452, 9.654, 22.875], [4.952, 6.845, 22.826], [3.204, 5.552, 22.452], [10.2, 1.555, 20.865], [3.205, 0.301, 22.452], [1.45, 6.846, 22.818], [8.369, 2.754, 19.148], [1.449, 1.598, 22.822], [10.207, 1.502, 18.761], [10.323, 6.781, 18.565], [1.345, 0.326, 18.852], [6.703, 0.303, 22.452], [3.206, 4.082, 21.061], [8.451, 2.967, 21.35], [8.386, 8.248, 19.126], [6.699, 4.083, 21.062], [3.205, 1.555, 20.87], [4.954, 9.653, 22.879], [1.621, 4.266, 17.496], [6.698, 6.806, 20.87], [3.699, 9.35, 13.869], [6.7, 9.334, 21.06], [1.41, 2.833, 19.102], [10.203, 6.804, 20.865], [8.452, 8.218, 21.349], [6.702, 5.551, 22.454], [1.543, 9.466, 17.34], [4.97, 5.329, 15.245], [6.595, 6.585, 15.155], [1.789, 7.485, 14.205], [2.457, 2.835, 14.235], [1.456, 4.404, 22.875], [3.204, 6.805, 20.868], [4.956, 1.596, 22.828], [8.622, 6.974, 14.962], [8.454, 6.843, 22.819], [4.899, 3.941, 16.788], [4.942, 9.215, 17.492], [10.204, 4.08, 21.06], [4.953, 8.215, 21.35], [1.455, 2.966, 21.348], [10.204, 5.552, 22.448], [10.445, 8.22, 17.172], [6.594, 1.315, 18.79], [9.834, 8.74, 13.956], [4.952, 2.965, 21.352], [6.702, 1.557, 20.868], [6.183, 7.53, 16.79], [5.631, 7.301, 12.167], [4.93, 2.685, 19.192], [9.137, 7.626, 13.883], [3.136, 8.057, 17.176], [9.038, 2.307, 14.807], [6.238, 4.986, 17.856], [1.522, 9.786, 15.353], [9.293, 6.92, 12.654], [0.916, 3.538, 11.06], [8.06, 9.523, 18.707], [1.422, 5.527, 19.056], [10.452, 8.523, 12.099], [1.102, 1.99, 15.27], [6.788, 6.783, 18.717], [3.237, 6.097, 14.307], [0.198, 7.224, 15.527]]}, "structure_after_r2SCAN": {"cell_angstrom": [10.5, 10.5, 28.0], "elements": "O Si O Si O O O Si O O Si Si O O Si Si O Si O Si O O O O O O Si O O Si Si O Si O O O O O O O O O Si O Si Si Si Si O O O O O O O O Si Si O O O O Si Si O O Si O O O O Si O O Hf O Hf O O O O O O O Hf Hf O Hf O O O O O O O O O O O Hf O Hf O O O Hf Hf O Hf O Hf O O O O Hf O O O O O Hf Hf Hf O Hf O Hf O O O O O Hf Hf O Hf Hf Hf O Hf O Hf O O Mg O B O O O O O Mg B O Mg O Mg Mg Mg", "tags": "10011010111001110001011000111001110010000001100101111000100010110011111012112111111111122212211122222221211122212221212122211111222121122221112211111111111111111", "positions_angstrom": [[4.749, 3.285, 11.693], [8.084, 5.656, 6.545], [2.458, 1.23, 7.741], [1.966, 1.025, 11.535], [3.943, 6.155, 9.918], [4.621, 7.228, 5.45], [2.831, 3.059, 9.708], [8.967, 0.831, 7.129], [3.816, 6.949, 12.464], [5.873, 8.228, 10.493], [4.194, 2.384, 10.474], [7.81, 8.662, 6.746], [7.625, 8.585, 8.38], [8.302, 6.286, 10.642], [2.965, 6.302, 11.282], [6.245, 8.85, 9.165], [8.011, 5.58, 8.173], [2.859, 3.557, 5.712], [8.404, 7.239, 6.218], [5.358, 10.417, 14.009], [5.014, 1.647, 7.188], [6.687, 3.52, 13.582], [1.06, 0.884, 10.198], [6.356, 9.006, 6.114], [0.539, 3.223, 7.91], [4.599, 8.04, 7.913], [8.076, 4.121, 14.148], [9.765, 4.242, 9.99], [5.519, 11.102, 15.422], [5.016, 5.669, 5.864], [3.93, 6.607, 8.34], [5.69, 1.131, 12.936], [1.204, 7.405, 9.151], [2.172, 4.998, 11.904], [9.648, 1.973, 6.181], [4.716, 5.544, 7.442], [1.67, 10.205, 12.459], [10.43, 6.488, 8.897], [6.643, 5.344, 5.78], [5.637, 10.237, 8.703], [2.336, 6.854, 8.097], [2.965, 3.714, 7.324], [6.07, 1.26, 8.335], [6.894, 6.55, 12.947], [2.266, 9.801, 14.002], [10.417, 3.417, 6.391], [4.815, 8.59, 6.384], [10.268, 2.754, 15.67], [9.85, 0.458, 8.424], [9.682, 9.57, 10.745], [10.434, 1.544, 16.733], [3.534, 1.012, 11.044], [1.719, 7.259, 10.721], [3.967, 4.629, 5.117], [7.546, 1.38, 7.688], [0.984, 8.976, 8.989], [5.369, 2.72, 13.141], [3.644, 0.997, 6.599], [3.87, 9.921, 6.169], [9.304, 4.615, 6.16], [7.975, 5.299, 15.241], [1.226, 3.705, 5.408], [9.134, 5.582, 9.432], [8.283, 6.202, 12.26], [8.76, 9.914, 6.342], [3.258, 1.998, 5.352], [10.574, 10.19, 9.623], [4.153, 3.074, 14.149], [5.55, 2.155, 9.579], [8.861, 4.761, 12.825], [1.612, 2.446, 12.211], [2.073, 2.758, 8.276], [8.713, 6.969, 18.532], [3.384, 10.766, 20.832], [8.548, 5.402, 17.288], [10.256, 3.977, 16.816], [1.632, 9.651, 21.118], [1.686, 9.421, 19.0], [6.841, 3.787, 16.992], [3.406, 1.223, 17.092], [7.137, 11.159, 17.67], [0.042, 6.52, 16.763], [8.776, 1.52, 18.935], [2.211, 5.435, 15.004], [3.391, 2.654, 18.495], [3.296, 8.12, 18.56], [5.14, 1.581, 18.741], [10.383, 1.738, 22.22], [8.631, 5.836, 22.646], [5.13, 5.835, 22.654], [3.356, 3.95, 16.93], [8.634, 3.03, 22.595], [1.635, 11.09, 22.644], [5.083, 9.162, 18.973], [6.125, 8.977, 13.795], [3.69, 6.404, 17.548], [10.382, 10.766, 20.831], [8.631, 11.088, 22.646], [5.132, 8.278, 22.597], [3.384, 6.986, 22.222], [10.379, 2.988, 20.636], [3.384, 1.735, 22.223], [1.629, 8.28, 22.589], [8.658, 4.126, 18.926], [1.628, 3.031, 22.593], [10.42, 2.74, 18.567], [10.424, 7.988, 18.479], [1.557, 1.605, 18.728], [6.883, 1.736, 22.223], [3.385, 5.516, 20.832], [8.631, 4.4, 21.12], [8.56, 9.6, 18.885], [6.878, 5.517, 20.833], [3.384, 2.989, 20.64], [5.133, 11.087, 22.65], [1.813, 5.432, 17.248], [6.877, 8.24, 20.641], [3.84, 9.91, 13.7], [6.88, 10.767, 20.83], [1.542, 4.164, 18.868], [10.382, 8.238, 20.636], [8.631, 9.651, 21.12], [6.881, 6.985, 22.224], [1.648, 10.663, 17.152], [5.016, 6.21, 15.175], [6.633, 7.438, 15.286], [1.87, 8.239, 14.248], [2.415, 3.885, 13.795], [1.635, 5.838, 22.646], [3.384, 8.239, 20.639], [5.136, 3.03, 22.599], [8.608, 7.814, 14.995], [8.634, 8.277, 22.59], [5.144, 5.045, 16.935], [5.102, 10.482, 17.256], [10.383, 5.514, 20.831], [5.132, 9.649, 21.122], [1.634, 4.4, 21.119], [10.383, 6.986, 22.22], [10.686, 9.214, 16.961], [6.856, 2.63, 18.586], [9.942, 9.308, 13.849], [5.131, 4.399, 21.123], [6.881, 2.991, 20.639], [6.216, 8.782, 16.631], [5.586, 7.774, 12.293], [5.133, 4.148, 18.924], [9.145, 8.256, 13.834], [3.3, 9.241, 16.928], [8.94, 2.876, 14.756], [6.686, 6.384, 17.251], [1.714, 10.754, 15.119], [9.342, 7.388, 12.711], [0.667, 3.814, 11.157], [8.212, 10.846, 18.435], [1.588, 6.864, 18.704], [10.708, 8.797, 12.132], [1.041, 2.963, 14.748], [6.975, 8.107, 18.514], [3.334, 6.932, 14.428], [0.194, 8.101, 15.436]]}, "run_times": ["melt and quench of 2 cells with the learned potential PET-MAD, 64 runs (161 atoms): 2,740 to 5,607 s each on 4 vCPUs (AMD EPYC, Intel Xeon).", "r²SCAN relaxation, 128 runs (161 atoms): 110 to 922 s each on 16 vCPUs (AMD EPYC, Intel Xeon).", "HSE06 single point, 4 runs (161 atoms): 529 to 701 s each on 16 vCPUs (AMD EPYC, Intel Xeon)."]}